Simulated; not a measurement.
{"formula": "BeGeAsP", "space_group": "I2_12_12_1", "property": "surface energy and band edges", "of": {"face": "(0 0 1)", "termination": "half a plane of As, with BeGe at 1.38 Å beneath it as cut"}, "method": {"name": "r²SCAN on a slab, with HSE06 for the band edges that are marked so", "program": "dft", "known_error": "In our tests on ten faces, ionisation energies were on average 0.4 eV off in HSE06 and 0.8 in r²SCAN, and up to 1.1 and 1.7 too low (MgO), and seven faces' affinities 0.3 and 0.4 eV off on average, and up to 0.9 and 1.2; the surface energy is untested."}, "notes": ["The band edges are the crystal's own, and leave out the face's states in the gap.", "The cut leaves half of one plane on each side, and a face that ends in a whole plane can have very different values.", "The cut breaks 7.1 Be–As (2.25 Å) and 7.1 Ge–As (2.41 Å) bonds per nm², for the two new faces together.", "The slab is bare and stoichiometric. A learned potential (PET-OMat) chose its cut and starting positions, from which r²SCAN relaxed it, with its middle held. A reconstruction may have been missed."], "structure": {"cell": {"a": 5.284, "b": 5.297, "c": 10.628}, "sites": [["Be", "4c", 0, 0.25, 0.1184], ["Ge", "4c", 0, 0.25, 0.6221], ["As", "4a", 0.2182, 0, 0.25], ["P", "4b", 0.25, 0.4777, 0]], "relaxed_in": "r²SCAN", "starting_structure": "a calculated one from the Open Quantum Materials Database", "slab": {"atoms": 64, "thickness_A": 21.3, "surface_cell": {"a": 5.3, "b": 10.57, "gamma": 90.0}}}, "values": {"surface_energy_J_per_m2": 1.09, "ionisation_energy_eV": 5.48, "electron_affinity_eV": 4.51, "ionisation_energy_hse06_eV": 5.69, "electron_affinity_hse06_eV": 4.3, "gap_at_face_eV": 0.38, "empty_surface_states_below_conduction_bottom_eV": 0.59, "tensile_surface_stress_averaged_over_directions_N_per_m": 1.1, "outer_atoms_move_out_from_slab_middle_A": {"As": 0.04}}, "ground_state": {"method": "r²SCAN", "program": "dft", "energy_above_hull_meV_per_atom": 8, "magnetic_order": "none"}, "notes_on_the_results": {"notes": ["Relaxing forms new As–As bonds of 2.50 Å.", "The remaining notes are on the crystal's structure and ground state.", "At its size, the gap in r²SCAN is typically 20 to 40% too narrow, by our tests, and can be under half the real one."]}, "run_times": {"this_property": ["The learned potential PET-OMat, first guess at the structure, which DFT may not use (8 atoms): 7 s on 4 vCPUs (AMD EPYC).", "The learned potential PET-OMat, screening and relaxations of candidate slabs, 3 runs (at most 128 atoms): from 43 s (1 face) to 5.3 min (14 faces) on 16 vCPUs, summing to 7.0 min.", "r²SCAN single point, 28 runs: from 10 s (24 atoms, 16 k-points, cell with vacuum) to 4.4 min (80 atoms, 54 k-points, cell with vacuum) on 16 vCPUs (AMD EPYC), summing to 29 min.", "r²SCAN single point, 5 runs: from 21 s (8 atoms, 225 k-points) to 38 s (16 atoms, 144 k-points) on 4 vCPUs (AMD EPYC), summing to 2.4 min.", "r²SCAN relaxation in a fixed cell, 11 runs (cell with vacuum): from 22 s (24 atoms, 16 k-points, 5 steps) to 2.1 min (80 atoms, 12 k-points, 7 steps) on 16 vCPUs (AMD EPYC), summing to 11 min.", "r²SCAN single point with band energies, 4 runs (cell with vacuum): from 64 s (40 atoms, 25 k-points, bands at 20 k-points) to 2.4 min (80 atoms, 18 k-points, bands at 18 k-points) on 16 vCPUs (AMD EPYC), summing to 7.5 min.", "r²SCAN single point with band energies, 2 runs (8 atoms, bands at 1 k-point): 9 s (128 k-points) and 10 s (5×5×5 k-mesh) on 4 vCPUs (AMD EPYC).", "HSE06 single point with band energies (8 atoms, 5×5×5 k-mesh, bands at 3 k-points): 28 s on 16 vCPUs (AMD EPYC).", "HSE06 single point, 5 runs (cell with vacuum): from 5.2 min (24 atoms, 9 k-points) to 2.4 h (48 atoms, 8 k-points) on 16 vCPUs (AMD EPYC), summing to 3.5 h.", "Together these used 71 vCPU-hours.", "These runs were for 6 cuts of its faces together."]}}